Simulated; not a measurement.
{"formula": "La2MgZnS5", "space_group": "Cmc2_1", "property": "surface energy and band edges", "of": {"face": "(0 1 0)", "termination": "S, with Mg at 0.11 Å beneath it as cut"}, "method": {"name": "r²SCAN on a slab, with HSE06 for the band edges that are marked so", "program": "dft", "known_error": "In our tests on ten faces, ionisation energies were on average 0.4 eV off in HSE06 and 0.8 in r²SCAN, and up to 1.1 and 1.7 too low (MgO), and seven faces' affinities 0.3 and 0.4 eV off on average, and up to 0.9 and 1.2; the surface energy is untested."}, "notes": ["The cut breaks 8.7 La–S (2.93 to 3.09 Å) and 4.3 Mg–S (2.52 Å) bonds per nm², for the two new faces together.", "The slab is bare and stoichiometric. A learned potential (PET-OMat) chose its cut and starting positions, from which r²SCAN relaxed it, with its middle held. A reconstruction may have been missed.", "The remaining notes are on the crystal's structure and ground state.", "The gap in r²SCAN is typically 20 to 30% too narrow, by our tests."], "structure": {"cell": {"a": 3.962, "b": 16.786, "c": 11.634}, "sites": [["La", "4a", 0, 0.1153, 0], ["La", "4a", 0, 0.1325, 0.3841], ["Mg", "4a", 0, 0.2045, 0.6759], ["Zn", "4a", 0, 0.4448, 0.2333], ["S", "4a", 0, 0.0493, 0.6332], ["S", "4a", 0, 0.2888, 0.0263], ["S", "4a", 0, 0.3123, 0.3279], ["S", "4a", 0, 0.3547, 0.687], ["S", "4a", 0, 0.4968, 0.9119]], "relaxed_in": "r²SCAN", "starting_structure": "a calculated one from the Alexandria database", "slab": {"atoms": 54, "thickness_A": 25.2, "surface_cell": {"a": 3.96, "b": 11.63, "gamma": 90.0}}}, "values": {"surface_energy_J_per_m2": 0.54, "ionisation_energy_eV": 5.75, "electron_affinity_eV": 4.18, "ionisation_energy_hse06_eV": 6.11, "electron_affinity_hse06_eV": 4.09, "gap_at_face_eV": 1.57, "tensile_surface_stress_averaged_over_directions_N_per_m": 2.2, "outer_atoms_move_out_from_slab_middle_A": {"S": 0.1}}, "ground_state": {"method": "r²SCAN", "program": "dft", "energy_above_hull_meV_per_atom": 15, "magnetic_order": "none"}, "notes_on_the_results": {"notes": ["Another cut of this face gives 0.62 J/m²."]}, "run_times": {"this_property": ["The learned potential PET-OMat, first guess at the structure, which DFT may not use (18 atoms): 9 s on 4 vCPUs (Intel Xeon).", "The learned potential PET-OMat, screening and relaxations of candidate slabs, 4 runs (at most 128 atoms): from 46 s (1 face) to 6.8 min (14 faces) on 16 vCPUs, summing to 11 min.", "r²SCAN relaxation in a fixed cell, 6 runs (cell with vacuum): from 21 s (36 atoms, 10 k-points, 4 steps) to 1.9 min (162 atoms, 2 k-points, 8 steps) on 16 vCPUs, summing to 4.8 min.", "r²SCAN single point, 7 runs: from 14 s (18 atoms, 36 k-points) to 36 s (18 atoms, 48 k-points) on 4 vCPUs, summing to 2.9 min.", "r²SCAN single point, 20 runs: from 10 s (36 atoms, 3×3×3 k-mesh) to 8.0 min (72 atoms, 49 k-points, cell with vacuum) on 16 vCPUs, summing to 35 min.", "r²SCAN single point with band energies, 3 runs (cell with vacuum): from 73 s (54 atoms, 12 k-points, bands at 21 k-points) to 7.5 min (162 atoms, 4 k-points, bands at 12 k-points) on 16 vCPUs, summing to 11 min.", "r²SCAN single point with band energies, 2 runs (18 atoms, bands at 1 k-point): 8 s (20 k-points) and 9 s (24 k-points) on 4 vCPUs (AMD EPYC).", "HSE06 single point with band energies (18 atoms, 24 k-points, bands at 1 k-point): 24 s on 16 vCPUs (AMD EPYC).", "HSE06 single point, 3 runs (cell with vacuum): from 77 s (36 atoms, 8 k-points) to 3.3 min (108 atoms, 2 k-points) on 16 vCPUs, summing to 7.3 min.", "Together these used 19 vCPU-hours.", "These runs were for 7 cuts of its faces together."]}}